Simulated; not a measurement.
{"formula": "HgCdO2", "space_group": "C2/m", "property": "doping limits", "method": {"name": "r²SCAN supercells of the charged native defects, at one k-point, corrected for their size, and set against HSE06's band edges, with the energies of some that come near setting a limit from a larger supercell of 128 atoms", "program": "VASP 6.6.1, with our DFT code for the band edges and the permittivity, and pydefect 0.10.1 for the correction", "known_error": "Where two crystals' limits differed by 0.75 eV or more, the one with the lower value had reached the higher measured carrier density in 26 of 26 p-type pairs, mostly against three oxides, and 36 of 47 n-type ones, and in wide gaps the limits can be too hopeful by 0.7 eV or more."}, "notes": ["The limits are from vacancies of Hg, Cd and O; interstitial Hg, Cd and O; the antisites O on Hg, O on Cd, Hg on O and Cd on O. Net charges are in brackets, with any spin. With its electrons paired, each is taken at its usual charges, or, if it has none, at growing charges of both signs, up to one that is too great for it, and beyond 4 only as far as its ions' full charges lead. Unpaired electrons are tried where one of those states has a level for them. A listed state needn't be the defect's stable one anywhere in the gap, and at a high charge may include carriers that the host traps beside it. The supercell has 64 atoms, and its images lie 10.5 Å apart. There, at one mean-value k-point, away from Γ, VASP relaxed 53 defect structures with PBEsol, and then, with r²SCAN, each defect's best at each charge that it held. A relaxation stops, often at its first step in the second functional, once it is predicted to gain under 4 meV more in the first or 8 meV in the second, and that gain is counted. One that runs out of steps may have up to 50 meV left. The size correction (after Kumagai and Oba) uses a static permittivity of 7.7 to 10.9 by axis.", "A limit is the Fermi level at which the first of these native defects costs nothing, and says nothing of whether a dopant dissolves or is shallow.", "The remaining notes are on the crystal's structure and ground state.", "The gap of an oxide of Zn, Cd, In or tetravalent Sn in r²SCAN is often half the real one."], "caution": "Some of these results are doubtful; see the notes after them.", "structure": {"cell": {"a": 6.036, "b": 3.473, "c": 6.241, "beta": 99.71}, "sites": [["Hg", "2a", 0, 0, 0], ["Cd", "2d", 0, 0.5, 0.5], ["O", "4i", 0.1336, 0, 0.3123]], "relaxed_in": "r²SCAN", "starting_structure": "a calculated one from the Materials Project"}, "values": {"host_band_gap_eV": 1.93, "p_type_limit_above_valence_band_eV": -0.13, "n_type_limit_below_conduction_band_eV": -1.1, "growth_for_these_limits": "the one that needs the least gas"}, "ground_state": {"method": "r²SCAN", "program": "our DFT code", "energy_above_hull_meV_per_atom": 0, "magnetic_order": "none"}, "notes_on_the_results": {"notes": ["The perfect crystal gains by a distortion that a defect or a carrier set off in the larger supercell, so it is probably unstable at 0 K, and these numbers are for the undistorted form.", "Aligned by the mean electrostatic potential, HSE06's valence-band top lies 0.70 eV below r²SCAN's, and its conduction-band bottom 0.30 eV above r²SCAN's, whose gap is 0.93 eV with the supercell's settings. These values leave out spin–orbit coupling, which widens the ground state's gap by 0.04 eV. The chemical potentials are bounded by the crystal's competing phases, calculated in our DFT code with r²SCAN at 0 K, and by O₂ at 1000 K and 1 bar, with free energies from CODATA and the NIST-JANAF tables. Any lower form of its own formula is ignored.", "With r²SCAN, VASP also relaxed the defects that come within 0.2 eV of setting the p-type limit in a larger supercell, of 128 atoms whose images lie 13.9 Å apart, and corrected them likewise. That changed their energies by +0.07 eV for Hg on O (2+) and +0.11 eV for interstitial Hg (2+). The results include those changes, while the structures and the other defects' energies are the first cell's. The first cell alone gave a p-type limit of −0.09 eV. In our tests, doubling the cell once more moved such defects' pinning levels by 0.03 eV on average, either way, and by 0.16 at most. With r²SCAN, VASP also ran the acceptors that would pin first in a larger supercell, of 128 atoms whose images lie 13.9 Å apart, but for interstitial O (2−), a distortion arises there by which the perfect crystal itself gains 0.09 eV. In that cell the formation energy differs from the first cell's by roughly 0.0 eV for the Hg vacancy (2−), 0.0 eV for the Cd vacancy (2−) and −0.6 eV for interstitial O (2−). That includes the effect of the cell's size, and where a state distorts the crystal, it is counted from the perfect crystal with that distortion. All these states keep the first cell's energies, which are less sure than usual, and the undistorted crystal is probably unstable at 0 K.", "p-type limit: −0.13 eV, counted from the valence-band top into the gap, and so inside the band. Only with the Fermi level there would Hg on O (2+) cost nothing. By HSE06's edges that is too near the edge to tell whether p-type doping is hindered. This is with chemical potentials, counted from the elements at 0 K, of 0.00 eV for Hg, −1.61 eV for Cd and −0.90 eV for O, in equilibrium with elemental Hg and solid CdO from the Materials Project. By these energies the crystal can't form from O₂ at 1000 K and 1 bar (−1.10 eV for O), so the growth that needs the least of that gas is taken, whether or not it is the best. For p-type doping it is usually the worst.", "In that growth, with the Fermi level at the valence-band top, the formation energies, in the order in which the donors would pin it, are 0.25 eV for Hg on O (2+), 0.57 eV for interstitial Hg (2+), 0.79 eV for interstitial Cd (2+), 0.95 eV for Cd on O (2+), 1.38 eV for Hg on O (+, spin 1/2), 2.03 eV for O on Hg (+, spin 1/2), 2.09 eV for interstitial Hg (+, spin 1/2), 2.41 eV for interstitial Cd (+, spin 1/2) and 5.57 eV for O on Cd (+, spin 1/2). Hg on O (2+) has 3 O at 2.42 to 2.55 Å, 2 Hg at 2.54 to 2.90 Å and 2 Cd at 2.71 to 2.77 Å, where O had 1 Hg at 1.98 Å and 3 Cd at 2.32 Å (of which 1 Cd is now 3.51 Å away), and lies 1.2 Å off the site.", "n-type limit: −1.10 eV, counted from the conduction-band bottom into the gap, and so inside the band. Only with the Fermi level there would the Hg vacancy (2−) cost nothing. This is in the same growth.", "In that growth, with the Fermi level at the conduction-band bottom, the formation energies, in the order in which the acceptors would pin it, are 2.20 eV for the Hg vacancy (2−), 2.40 eV for the Cd vacancy (2−), 2.46 eV for interstitial O (2−), 6.05 eV for O on Cd (4−), 3.46 eV for O on Hg (2−), 5.30 eV for O on Cd (3−, spin 1/2), 4.75 eV for O on Cd (2−), 2.39 eV for interstitial O (−, spin 1/2), 2.85 eV for O on Hg (−, spin 1/2), 3.32 eV for the Hg vacancy (−, spin 1/2) and 4.90 eV for O on Cd (−, spin 1/2). Where a defect costs more at a greater charge, by these energies it never takes that charge with the Fermi level in the gap. Around the Hg vacancy (2−), its 2 nearest O (at first 1.98 Å away) move by under 0.05 Å on average.", "The O vacancy (2+), the O vacancy (+), O on Hg (2+), O on Cd (2+), Hg on O (4+), Hg on O (3+), Cd on O (4+) and Cd on O (3+) are left out, since each doesn't hold that charge here, and takes electrons from the valence band or from distant atoms. O on Hg (4−), O on Hg (3−), Hg on O (2−), Hg on O (−), Cd on O (2−) and Cd on O (−) are left out, since each doesn't hold that charge here, and gives electrons to the conduction band or to distant atoms. Whether a defect holds a charge was tested only in PBEsol or r²SCAN, so a state that is left out might be held with the Fermi level between r²SCAN's band edge and HSE06's. Both limits lie beyond r²SCAN's own band edges, so such a state could pin the Fermi level sooner. A hole or an electron in a wide orbital that is made of a band's own states is taken to move with that band's edge from r²SCAN to HSE06. The formation energies above include that change, which is 0.30 eV for interstitial Hg (+, spin 1/2), 0.30 eV for interstitial Cd (+, spin 1/2), 0.70 eV for O on Cd (+, spin 1/2) and 0.70 eV for the Hg vacancy (−, spin 1/2). Far inside a band, a charge state that wasn't calculated can form first. So may one that the defect doesn't hold at the band's edge. Such a limit can therefore be too hopeful, by up to about 1 eV."]}, "run_times": {"this_property": ["Our DFT code, r²SCAN single point (4 atoms, 147 k-points): 7 s on 4 vCPUs (AMD EPYC).", "Our DFT code, HSE06 single point (4 atoms, 256 k-points): 23 s on 16 vCPUs (AMD EPYC).", "Our DFT code, r²SCAN single point with band energies (4 atoms, 288 k-points, bands at 4 k-points): 6 s on 4 vCPUs (AMD EPYC).", "Our DFT code, r²SCAN DFPT Γ-point phonons, permittivity and Born charges with their ground state (4 atoms, 324 k-points, further k-points of its own for the field's response): 33 s on 16 vCPUs (Intel Xeon).", "pydefect, finite-size charge corrections, 78 runs: 2 to 4 s each on 4 vCPUs, summing to 3.6 min.", "Its runs, timed or not, include those on the perfect crystal, and any on an element, but not those behind its hull of competing phases."]}}